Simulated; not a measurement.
{"formula": "Sr2Mg(BO3)2", "space_group": "R-3m", "property": "effective masses", "method": {"name": "r²SCAN without spin–orbit coupling or phonons, as the bare bands' conductivity masses, averaged over each edge's carriers at 300 K", "program": "The DFT code and BoltzTraP2 26.3.1", "known_error": "In our tests against HSE06 with spin–orbit coupling, r²SCAN's mean masses were 8% off for the electrons of 12 semiconductors and 13% off for the holes of nine, which were mostly too light."}, "notes": ["A carrier's mass is the harmonic mean over directions.", "The distance to the next band is the least at one k-point, among the states within 0.1 eV of the edge.", "The remaining notes are on the crystal's structure and ground state.", "The gap in r²SCAN is typically 20 to 30% too narrow, by our tests."], "caution": "The crystal's structure or ground state is in some doubt; see the notes after the results.", "values": {"electron_mass_mₑ": 0.53, "electron_masses_by_direction_mₑ": {"in the ab plane": 0.71, "along c": 0.35}, "electron_density_of_states_mass_mₑ": 0.55, "effective_density_of_conduction_states_at_300_K_per_cm3": 1e+19, "conduction_bottom_at": "Γ", "distance_to_the_next_conduction_band_eV": 0.65, "hole_mass_mₑ": 1.3, "hole_masses_by_direction_mₑ": {"in the ab plane": 0.91, "along c": 5.6}, "hole_density_of_states_mass_mₑ": 1.6, "effective_density_of_valence_states_at_300_K_per_cm3": 5e+19, "valence_top_at": "Γ", "distance_to_the_next_valence_band_eV": 0.22}, "structure": {"cell": {"a": 5.189, "c": 15.957}, "sites": [["Sr", "6c", 0, 0, 0.2207], ["Mg", "3a", 0, 0, 0], ["B", "6c", 0, 0, 0.4145], ["O", "18h", 0.1534, 0.8466, 0.5858]], "relaxed_in": "r²SCAN", "starting_structure": "a calculated one from the Open Quantum Materials Database"}, "ground_state": {"method": "r²SCAN", "program": "dft", "energy_above_hull_meV_per_atom": 14, "magnetic_order": "none"}, "notes_on_the_results": {"notes": ["The remaining notes are on the crystal's structure and ground state.", "The crystal lies 14 meV per atom above another structure of this formula, a measured one (COD 2215221) in space group C2/m."]}, "run_times": {"this_property": ["r²SCAN single point with band energies, 4 runs (11 atoms, 108 k-points): from 6 s (bands at 27 k-points) to 10 s (bands at 97 k-points) on 4 vCPUs (AMD EPYC), summing to 32 s.", "r²SCAN single point with band energies, 2 runs (11 atoms, 108 k-points, bands at 320 k-points): 6 to 7 s each on 16 vCPUs (AMD EPYC).", "BoltzTraP2, band interpolation and Boltzmann transport (11 atoms, 3 bands, 271 irreducible k-points): 21 s on 4 vCPUs (Intel Xeon).", "Together these used 7.0 vCPU-minutes."]}}